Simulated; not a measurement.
{"formula": "KAg2TaSe4", "space_group": "Ama2", "property": "large polarons", "method": {"name": "r²SCAN+rVV10, by Fröhlich's model and Feynman's solution of it, from the band masses, the Born charges and the vibrations at Γ, with the response to a field in r²SCAN", "program": "dft", "known_error": "In our tests on six simple semiconductors and halides, the electrons' coupling lay within 20% of the value that follows from measurements in five (listed by Devreese, arXiv:cond-mat/0004497) and was half of it in CuCl (whose measured phonon we took from memory), and holes, edges of d or f bands and compounds of Pb, Bi or Po weren't tested."}, "notes": ["Spin–orbit coupling is left out. Where an edge is made of the levels of Ta or Se, other than s levels, it can change that carrier's mass severalfold, and the other values change with the mass.", "Masses are in electron masses, at the polar phonons' energy from each band edge, and α is the Fröhlich coupling. The model leaves out short-range forces, which can trap a carrier whatever its α.", "Here k is in the reciprocal vectors of the cell that is given.", "The remaining notes are on the crystal's structure and ground state.", "r²SCAN+rVV10 puts Cu's and Ag's filled d levels too high, so such a compound's gap is typically 0.6 to 1.1 eV too narrow, and can close."], "caution": "Some of these results are doubtful; see the notes after them.", "values": {"electron_frohlich_coupling": null, "electron_polaron_binding_meV": null, "electron_polaron_mass_m_e": null, "hole_frohlich_coupling": null, "hole_polaron_binding_meV": null, "hole_polaron_mass_m_e": null, "mean_longitudinal_polar_phonon_meV": null}, "structure": {"cell": {"a": 7.849, "b": 19.693, "c": 6.033}, "sites": [["K", "4b", 0.25, 0.1855, 0], ["Ag", "4a", 0, 0, 0.2824], ["Ag", "4b", 0.25, 0.3803, 0.2242], ["Ta", "4b", 0.25, 0.3839, 0.7231], ["Se", "4b", 0.25, 0.2808, 0.51], ["Se", "4b", 0.25, 0.4861, 0.4876], ["Se", "8c", -0.008, 0.3785, 0.949]], "relaxed_in": "r²SCAN+rVV10", "starting_structure": "a calculated one from the Materials Project"}, "ground_state": {"method": "r²SCAN+rVV10", "program": "dft", "energy_above_hull_meV_per_atom": 18, "magnetic_order": "none"}, "notes_on_the_results": {"notes": ["A polar vibration is so soft that the coupling depends on small errors in the forces. The lowest polar one lies at 16 cm⁻¹, and its kinetic energy is 43% Se, 43% K and 11% Ag. Adding (2.5 meV)² to the square of each vibration's energy changes the coupling by more than our limit of 8%.", "ε∞ is 5.00 and ε₀ is too large to be sure of, and 1/ε∞ − 1/ε₀, as a mean over directions, is 0.140. The longitudinal polar modes that screen most lie between 3 and 22 meV. One mean stands for them only roughly. Of all this, only ε∞ counts as a value.", "Electrons, at a point near k = (0, 0, 0.44): the conductivity mass is 1.2, and α uses ⟨√m⟩² = 1.4. Summed over the polar modes, α is 7.06, and with a mean phonon of 8 meV the length √(ħ/2mω) is 19.1 Å. The polaron is bound by 63.0 meV, and its mass is 66. With the band's anisotropy, the coupling is taken to add to the polaron's mass as α = 8.80 would in a round band. By direction and band, the masses run from about 0.66 to 3.7 or more, so one mass stands for them only roughly. The polaron's binding and mass are unsure, since so strongly coupled a carrier may well trap itself and hop, which a large polaron's model doesn't describe. Another valley at the zone-boundary point k = (0, 1, 0), 0.09 eV further from the gap, is left out. None of these numbers for the electrons counts as a value, since they rest on that soft vibration.", "Holes, at the zone-boundary point k = (0, 0.5, 0.5): the conductivity mass is 1.0, and α uses ⟨√m⟩² = 1.1. Summed over the polar modes, α is 6.39, and with a mean phonon of 8 meV the length √(ħ/2mω) is 21.3 Å. The polaron is bound by 55.4 meV, and its mass is 21. With the band's anisotropy, the coupling is taken to add to the polaron's mass as α = 7.46 would in a round band. The polaron's binding and mass are unsure, since so strongly coupled a carrier may well trap itself and hop, which a large polaron's model doesn't describe. None of these numbers for the holes counts as a value, since they rest on that soft vibration, and since in r²SCAN+rVV10 another valley at the zone-boundary point k = (0, 1, 0), or a flat stretch of the band, lies within 0.05 eV of their edge, and the model leaves that out.", "The lowest vibration at Γ, at 12 cm⁻¹, is too near zero to tell whether the crystal would distort.", "In this method a strain lowers the structure's energy, so it is mechanically unstable, and these values are for it undistorted."]}, "run_times": {"this_property": ["r²SCAN+rVV10 finite-difference Γ-point phonons with their ground state (16 atoms, 36 k-points): 3.9 min on 16 vCPUs (Intel Xeon).", "r²SCAN DFPT permittivity and Born charges with their ground state (16 atoms, 36 k-points, further k-points of its own for the field's response): 42 s on 16 vCPUs (Intel Xeon).", "r²SCAN+rVV10 single point with band energies, 4 runs (16 atoms, 24 k-points): from 12 s (bands at 16 k-points) to 43 s (bands at 105 k-points) on 16 vCPUs (Intel Xeon), summing to 1.8 min.", "r²SCAN+rVV10 single point with band energies, 3 runs (16 atoms, 24 k-points): from 23 s (bands at 1 k-point) to 43 s (bands at 11 k-points) on 4 vCPUs (Intel Xeon), summing to 98 s.", "Together these used 1.8 vCPU-hours."]}}